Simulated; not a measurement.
{"formula": "Sr4Ag9In13", "space_group": "P-6m2", "property": "relaxed structure and formation energy", "method": {"name": "r²SCAN", "program": "dft", "known_error": "On alloys and other crystals with few anions or none in our tests, it missed measured formation enthalpies by 0.05 eV per atom and volumes by 1.5% on average. Its competing phases and elements may have used any of our builds. Put on one zero, their energies agreed within 0.13 meV per atom in nine of ten, but about one magnetic run in fifty ended in another state."}, "notes": ["A learned potential took the relaxation's first steps, and DFT finished it. No distortion of lower symmetry was looked for, except any that an order of spins or orbitals brings, so the crystal may be unstable against one.", "The hull is built from a list of measured and predicted phases of these elements, in the same method. Most of those were relaxed by a learned potential and then loosely by DFT, which in a few left the potential's cell as it was.", "In our tests the cohesive energies of 22 transition metals missed by 0.4 eV per atom on average, and a compound carries its elements' errors in proportion.", "The states at the Fermi level are averaged over about 0.1 eV.", "A label such as Sr1 counts that element's sites, in the structure's order.", "The formation energy is relative to fcc Sr (ferromagnetic in r²SCAN, unlike the real metal; the moments lower that metal by about 8 meV per Sr atom), fcc Ag and tetragonal In.", "Our list of phases has no other structure of this formula, so none was compared."], "structure": {"cell": {"a": 12.782, "c": 4.525}, "sites": [["Sr", "1a", 0, 0, 0], ["Sr", "3k", 0.4621, 0.5379, 0.5], ["Ag", "3j", 0.2119, 0.7881, 0], ["Ag", "3j", 0.5851, 0.4149, 0], ["Ag", "3k", 0.8818, 0.1182, 0.5], ["In", "1c", "1/3", "2/3", 0], ["In", "3k", 0.1345, 0.8655, 0.5], ["In", "3k", 0.7511, 0.2489, 0.5], ["In", "6l", 0.3254, 0.0419, 0]], "relaxed_in": "r²SCAN", "before_relaxation": {"source": "a guess, made by putting other elements into another crystal's structure, and relaxing or resizing it with learned potentials", "space_group": "P-6m2", "cell": {"a": 12.8, "c": 4.526}, "sites": [["Sr", "1a", 0, 0, 0], ["Sr", "3k", 0.4629, 0.5371, 0.5], ["Ag", "3j", 0.2125, 0.7875, 0], ["Ag", "3j", 0.5858, 0.4142, 0], ["Ag", "3k", 0.8819, 0.1181, 0.5], ["In", "1c", "1/3", "2/3", 0], ["In", "3k", 0.1346, 0.8654, 0.5], ["In", "3k", 0.7509, 0.2491, 0.5], ["In", "6l", 0.3254, 0.0411, 0]]}}, "values": {"formation_energy_eV_per_atom": -0.308, "energy_above_hull_meV_per_atom": 21, "cohesive_energy_eV_per_atom": 2.78, "band_gap_eV": 0.0, "states_at_fermi_level_per_eV_per_atom": 0.42, "unenhanced_sommerfeld_coefficient_mJ_per_K2_per_mol_of_atoms": 0.99, "density_g_per_cm3": 7.3, "volume_Å3_per_atom": 24.63, "magnetic_order": "none", "dimensions_of_bonding": 3, "is_polar": false, "nearest_neighbours_Å": {"Ag–In": 2.69, "Sr–Ag": 3.46}, "neighbours": {"Sr1": "6 Ag at 3.46 Å and 12 In (6 at 3.74 and 6 at 3.92 Å)", "Sr2": "6 Ag (2 at 3.54 and 4 at 3.58 Å) and 10 In at 3.61 to 3.94 Å", "Ag1": "5 In (1 at 2.69, 2 at 2.81 and 2 at 2.84 Å) and 4 Sr at 3.58 Å", "Ag2": "6 In (2 at 2.87 and 4 at 2.92 Å), 2 Ag at 3.13 Å and 2 Sr at 3.54 Å", "Ag3": "7 In (2 at 2.82, 1 at 2.89 and 4 at 2.91 Å) and 2 Sr at 3.46 Å", "In1": "3 Ag at 2.69 Å and 6 Sr at 3.64 Å", "In2": "4 Ag (2 at 2.82 and 2 at 2.84 Å), 4 In at 3.26 Å and 4 Sr (2 at 3.74 and 2 at 3.87 Å) [distorted cuboctahedron]", "In3": "5 Ag (1 at 2.89 and 4 at 2.92 Å), 6 In (2 at 3.24 and 4 at 3.34 Å) and 2 Sr at 3.94 Å", "In4": "4 Ag (1 at 2.81, 1 at 2.87 and 2 at 2.91 Å), 5 In (1 at 3.09, 2 at 3.26 and 2 at 3.34 Å) and 3 Sr (2 at 3.61 and 1 at 3.92 Å)"}, "lowest_mixture_of_other_formulas": [{"formula": "SrAgIn3", "space_group": "I4mm", "share_of_atoms": 0.769, "formation_energy_eV_per_atom": -0.415, "structure_is_by_analogy": true}, {"formula": "Ag5In", "space_group": "C2/m", "share_of_atoms": 0.231, "formation_energy_eV_per_atom": -0.04, "structure_is_from": "Alexandria"}], "energy_above_that_mixture_meV_per_atom": 21}, "notes_on_the_results": {"notes": ["The relaxed crystal is itself among the listed phases, one built by analogy with a form of Sr₄Au₉In₁₃.", "No lower state came from starting with parallel spins."]}, "run_times": {"relaxation_and_ground_state": ["The learned potential PET-MAD, first guess at the structure, which DFT may not use (26 atoms): 8 s on 4 vCPUs (Intel Xeon).", "r²SCAN single point, 2 runs (26 atoms): 77 s (72 k-points, light settings) and 78 s (20 k-points, spin-polarised) on 4 vCPUs (Intel Xeon).", "r²SCAN single point, 3 runs (26 atoms): from 36 s (176 k-points) to 80 s (72 k-points, spin-polarised, light settings) on 16 vCPUs (Intel Xeon), summing to 3.0 min.", "r²SCAN relaxation, 2 runs (26 atoms, 4 steps): 42 s (72 k-points) and 91 s (176 k-points) on 16 vCPUs (Intel Xeon).", "r²SCAN single point with band energies (26 atoms, 81 k-points, bands at 70 k-points): 2.0 min on 16 vCPUs (Intel Xeon).", "Together these used 2.1 vCPU-hours."]}}